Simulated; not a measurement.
{"material": "WRh₃ on β-Ga₂O₃(100)", "family": "contacts to zinc oxide and gallium oxide", "design": {"semiconductor": "beta-Ga2O3", "face": "(100)", "contact": "WRh3"}, "name": "WRh₃ on β-Ga₂O₃(100)", "semiconductor": "beta-Ga2O3", "semiconductor_face": "(100)", "contact": "WRh3", "contact_structure": "relaxed from COD 1523678", "contact_space_group": "P6_3/mmc", "spin": "none, so any magnetic order is left out", "terminating_element": null, "segregated_element": null, "method": "Periodic cells of alternating semiconductor and contact, each with two interfaces and its own orientation of the contact, which takes the strain. The learned potential PET-MAD chose each cell's endings and arrangement. The DFT code then relaxed all but the semiconductor's middle in r²SCAN (PAW, 480 eV). A barrier joins r²SCAN's Fermi level to the bulk's HSE06 band edges through the electrostatic potential in that middle. It and the interface energy are means of the cell's two interfaces. The interface energy is against the bulk semiconductor and the strained contact, whose strain energy is the learned potential's, at the chemical potentials given, which are in the middle of any range that is left free, and against the pure element for any added atoms. That with no reservoir has each cell at the potentials that favour it least, of those that the two crystals allow. A relaxation has settled once its forces are under 0.12 eV/Å and the next step promises under 0.03 eV, or once they are under 0.35 eV/Å and two steps have gained under 0.03 eV.", "check_against_measurements": {"summary": "This method failed its comparison with measurements on such contacts. Against published electron barriers of 28 contacts on ZnO and β-Ga₂O₃, it was 0.57 eV off (root mean square), and 0.28 eV too low on average. The difference between two contacts was 0.75 eV off, which is worse than the 0.25 eV of predicting none, as it makes barriers vary with the metal far more than measured ones do. Compounds and interface energies are unchecked. That comparison came before the search was made to favour stoichiometric faces, and a rerun of most of its cases was still worse than predicting none. The calculated gaps of ZnO and β-Ga₂O₃ are only 2.50 and 4.19 eV, against a measured 3.35 (as quoted in Allen's thesis, University of Canterbury, 2008) and 4.88 (as quoted by Mock et al., Physical Review B 96, 245205, 2017), so hole barriers are probably too low. So these values are this method's, and aren't known to be a real contact's.", "properties": {}}, "notes": ["every interface is clean and at 0 K; the search lets the outer 3 to 4 Å of each crystal mix, which for a reactive metal can take up most or all of the contact, as that may be only 11 Å thick", "the search is short and can miss the lowest arrangement, and the barriers have no image lowering or band bending", "the k-mesh is shifted to leave out the zone's centre, so states at a band's very edge aren't sampled; a negative barrier means that the Fermi level lies in the band, and its size is rough", "in choosing the cells, any more or less O than a stoichiometric face has was priced at whichever end of the semiconductor's range of chemical potentials favours it least"], "caution": "Some of these results are doubtful; see the notes after them.", "electron_barrier_eV": 0.29, "hole_barrier_eV": 3.89, "hse06_band_gap_eV": 4.19, "interface_energy_J_per_m2": 2.32, "interface_energy_with_no_reservoir_J_per_m2": 2.46, "values_are": "means over the cells", "cells_without_a_result": 0, "barrier_standard_error_eV": 0.19, "barrier_standard_error_is": "from the 0.27 eV by which such a contact's cells usually scatter", "chemical_potentials_against_the_elements_eV": {"Ga": -2.61, "O": -1.74, "W": -0.56, "Rh": -0.19}, "cells": [{"contact_face": "(10-11)", "contact_strains_percent": [6.2, -5.4], "area_angstrom2": 70.6, "formula": "Ga64O96Rh56W16", "electron_barrier_eV": 0.26, "hole_barrier_eV": 3.92, "interface_energy_J_per_m2": 2.15, "k_mesh": [6, 2, 1], "largest_force_eV_per_angstrom": 0.082, "relaxation_settled": true, "thickest_mixed_layer_angstrom": 0.0, "contact_atoms": 72, "contact_atoms_over_3.6_angstrom_from_the_semiconductors": 56, "structure_from_the_learned_potential": {"lattice_angstrom": [[0.0, 5.808, 0.0], [-12.153, 0.0, 0.0], [1.935, -1.458, 39.213]], "species": ["Rh", "Rh", "Rh", "Rh", "Rh", "Rh", "W", "W", "Rh", "Rh", "W", "W", "Rh", "Rh", "Rh", "Rh", "Rh", "Rh", "Rh", "Rh", "O", "O", "O", "Ga", "O", "O", "O", "O", "O", "Ga", "Ga", "Ga", "Ga", "Ga", "Ga", "Ga", "O", "O", "O", "O", "O", "O", "O", "O", "Ga", "Ga", "Ga", "Ga", "Ga", "Ga", "Ga", "Ga", "O", "O", "O", "O", "O", "O", "O", "O", "O", "O", "O", "O", "O", "O", "O", "O", "Ga", "Ga", "Ga", "Ga", "Ga", "Ga", "Ga", "Ga", "O", "O", "O", "O", "O", "O", "O", "O", "Ga", "Ga", "Ga", "Ga", "Ga", "Ga", "Ga", "Ga", "O", "O", "O", "O", "O", "O", "O", "O", "O", "O", "O", "O", "O", "O", "O", "O", "Ga", "Ga", "Ga", "Ga", "Ga", "Ga", "Ga", "Ga", "O", "O", "O", "O", "O", "O", "O", "O", "Ga", "Ga", "Ga", "Ga", "Ga", "Ga", "Ga", "Ga", "O", "O", "O", "O", "O", "O", "O", "O", "O", "O", "O", "O", "O", "O", "O", "O", "Ga", "Ga", "Ga", "Ga", "Ga", "Ga", "Ga", "Ga", "O", "O", "O", "O", "O", "O", "O", "O", "Ga", "Ga", "Ga", "Ga", "Ga", "Ga", "Ga", "O", "O", "O", "O", "O", "Ga", "O", "O", "O", "Rh", "Rh", "Rh", "Rh", "Rh", "Rh", "Rh", "Rh", "W", "W", "Rh", "Rh", "W", "W", "Rh", "Rh", "Rh", "Rh", "Rh", "Rh", "Rh", "Rh", "Rh", "Rh", "W", "W", "Rh", "Rh", "Rh", "Rh", "W", "W", "Rh", "Rh", "Rh", "Rh", "Rh", "Rh", "Rh", "Rh", "W", "W", "Rh", "Rh", "Rh", "Rh", "W", "W", "Rh", "Rh", "Rh", "Rh"], "cartesian_positions_angstrom": [[-7.368, 4.421, -16.131], [-1.288, 1.51, -16.104], [-7.349, 1.465, -16.117], [-1.27, 4.374, -16.097], [-9.218, 2.931, -14.999], [-3.163, 0.024, -14.989], [-3.145, 2.956, -14.901], [-9.225, 0.048, -14.871], [-5.7, 2.974, -14.687], [-11.779, 0.063, -14.631], [-5.714, -0.004, -14.56], [-11.766, 2.906, -14.49], [-7.48, 1.446, -13.404], [-7.526, 4.43, -13.397], [-1.455, 4.34, -13.389], [-1.498, 1.534, -13.388], [-4.276, 1.465, -13.084], [-4.228, 4.419, -13.05], [-10.28, 4.346, -13.036], [-10.239, 1.538, -13.016], [-7.503, 1.626, -11.108], [-7.511, 4.232, -11.085], [-1.524, 1.63, -11.069], [-9.102, 2.93, -11.005], [-1.52, 4.222, -11.047], [-4.542, 1.648, -10.919], [-10.741, 1.598, -10.9], [-10.729, 4.241, -10.883], [-4.545, 4.207, -10.892], [-3.007, 2.924, -10.782], [-0.02, 2.922, -10.802], [-6.064, 2.927, -10.778], [-7.577, 0.031, -10.123], [-1.515, 0.026, -10.087], [-4.553, 0.03, -9.964], [-10.658, 0.02, -9.938], [-9.066, 0.055, -9.058], [-9.089, 2.902, -9.034], [-3.002, 0.052, -9.018], [-6.105, 0.056, -9.026], [-0.058, 0.055, -8.989], [-3.017, 2.903, -8.884], [-0.034, 2.902, -8.9], [-6.078, 2.9, -8.894], [-10.603, 2.919, -7.933], [-7.627, 2.926, -7.881], [-4.555, 2.93, -7.834], [-1.513, 2.93, -7.797], [-9.105, 5.757, -7.053], [-6.095, 5.749, -7.042], [-3.03, 5.753, -7.027], [0.002, 5.742, -7.032], [-10.617, 4.545, -7.092], [-4.559, 4.562, -7.037], [-7.605, 4.534, -7.019], [-1.521, 4.541, -6.958], [-10.618, 1.346, -6.945], [-4.556, 1.335, -6.911], [-7.604, 1.346, -6.913], [-1.521, 1.333, -6.877], [-3.046, 0.154, -5.065], [0.022, 0.15, -5.078], [-9.121, 0.15, -5.081], [-6.082, 0.151, -5.079], [-3.038, 2.77, -4.931], [0.0, 2.77, -4.931], [-9.115, 2.77, -4.931], [-6.076, 2.77, -4.931], [-1.519, 1.561, -4.864], [-10.634, 1.561, -4.864], [-7.596, 1.561, -4.864], [-4.557, 1.561, -4.864], [-3.038, 4.38, -4.054], [0.0, 4.38, -4.054], [-9.115, 4.38, -4.054], [-6.076, 4.38, -4.054], [-1.519, 4.423, -3.02], [-10.634, 4.423, -3.02], [-7.596, 4.423, -3.02], [-4.557, 4.423, -3.02], [-1.519, 1.426, -2.931], [-10.634, 1.426, -2.931], [-7.596, 1.426, -2.931], [-4.557, 1.426, -2.931], [0.0, 1.469, -1.897], [-9.115, 1.469, -1.897], [-6.076, 1.469, -1.897], [-3.038, 1.469, -1.897], [-1.519, 4.288, -1.087], [-10.634, 4.288, -1.087], [-7.596, 4.288, -1.087], [-4.557, 4.288, -1.087], [0.0, 3.079, -1.02], [-9.115, 3.079, -1.02], [-6.076, 3.079, -1.02], [-3.038, 3.079, -1.02], [0.0, 5.69, -0.913], [-9.115, 5.69, -0.913], [-6.076, 5.69, -0.913], [-3.038, 5.69, -0.913], [-1.519, 4.504, 0.913], [-10.634, 4.504, 0.913], [-7.596, 4.504, 0.913], [-4.557, 4.504, 0.913], [-1.519, 1.308, 1.02], [-10.634, 1.308, 1.02], [-7.596, 1.308, 1.02], [-4.557, 1.308, 1.02], [0.0, 0.099, 1.087], [-9.115, 0.099, 1.087], [-6.076, 0.099, 1.087], [-3.038, 0.099, 1.087], [-1.519, 2.918, 1.897], [-10.634, 2.918, 1.897], [-7.596, 2.918, 1.897], [-4.557, 2.918, 1.897], [0.0, 2.961, 2.931], [-9.115, 2.961, 2.931], [-6.076, 2.961, 2.931], [-3.038, 2.961, 2.931], [0.0, 5.772, 3.02], [-9.115, 5.772, 3.02], [-6.076, 5.772, 3.02], [-3.038, 5.772, 3.02], [-10.634, 0.006, 4.054], [-7.596, 0.006, 4.054], [-4.557, 0.006, 4.054], [-1.519, 0.006, 4.054], [0.0, 2.826, 4.864], [-9.115, 2.826, 4.864], [-6.076, 2.826, 4.864], [-3.038, 2.826, 4.864], [-10.634, 1.616, 4.931], [-7.596, 1.616, 4.931], [-4.557, 1.616, 4.931], [-1.519, 1.616, 4.931], [-10.628, 4.236, 5.079], [-7.588, 4.237, 5.082], [-4.579, 4.236, 5.078], [-1.51, 4.232, 5.065], [-3.035, 3.052, 6.878], [-9.105, 3.041, 6.912], [0.0, 3.052, 6.91], [-6.092, 3.039, 6.946], [-3.037, 5.651, 6.962], [-9.105, 5.66, 7.02], [0.001, 5.631, 7.041], [-6.092, 5.646, 7.097], [-4.56, 4.451, 7.033], [-1.528, 4.441, 7.027], [-10.616, 4.446, 7.042], [-7.606, 4.437, 7.054], [-3.046, 1.456, 7.797], [-0.002, 1.458, 7.833], [-9.082, 1.461, 7.879], [-6.106, 1.466, 7.933], [-10.632, 1.486, 8.891], [-4.523, 1.482, 8.902], [-1.54, 1.482, 8.881], [-4.497, 4.323, 8.991], [-10.604, 4.33, 9.027], [-1.553, 4.334, 9.019], [-7.622, 1.485, 9.031], [-7.643, 4.328, 9.059], [-6.051, 4.358, 9.94], [-12.156, 4.362, 9.966], [-3.04, 4.352, 10.09], [-9.131, 4.358, 10.126], [-10.647, 1.461, 10.776], [-4.538, 1.458, 10.806], [-1.55, 1.456, 10.778], [-5.974, 0.137, 10.881], [-12.167, 0.181, 10.898], [-5.982, 2.776, 10.902], [-12.166, 2.735, 10.91], [-3.034, 0.159, 11.048], [-7.608, 1.467, 11.002], [-3.036, 2.749, 11.07], [-9.205, 0.158, 11.087], [-9.201, 2.759, 11.108], [-6.482, 0.075, 13.012], [-6.441, 2.884, 13.047], [-0.338, 2.961, 13.057], [-0.298, 5.809, 13.078], [-3.066, 0.068, 13.387], [-3.109, 2.872, 13.396], [-9.235, 5.788, 13.403], [-9.193, 2.967, 13.403], [-4.95, 1.437, 14.49], [-11.002, 4.35, 14.561], [-4.937, 4.41, 14.629], [-11.02, 1.506, 14.683], [-7.489, 4.396, 14.876], [-1.416, 1.489, 14.905], [-1.401, 4.375, 14.992], [-7.501, 1.469, 15.002], [-3.295, 2.914, 16.1], [-3.28, 0.05, 16.105], [-9.372, 5.813, 16.121], [-9.353, 2.96, 16.129], [-11.93, 2.987, 16.691], [-5.855, 0.082, 16.655], [-11.936, 5.782, 16.678], [-5.861, 2.878, 16.642], [-1.718, 4.383, 17.731], [-7.784, 1.478, 17.731], [-1.677, 1.484, 17.764], [-7.744, 4.39, 17.773], [-4.24, 4.384, 18.208], [-10.309, 1.48, 18.226], [-4.196, 1.487, 18.239], [-10.265, 4.392, 18.258], [-6.12, 0.072, 19.349], [-0.041, 2.973, 19.364], [-6.122, 2.895, 19.35], [-0.043, 5.802, 19.363], [-2.591, 2.971, 19.848], [-8.666, 0.071, 19.863], [-2.59, 5.801, 19.852], [-8.664, 2.894, 19.865], [-4.516, 4.393, 20.959], [-10.585, 1.488, 20.978], [-4.475, 1.48, 20.987], [-10.544, 4.385, 21.006], [-7.041, 4.394, 21.44], [-0.955, 1.488, 21.45], [-6.997, 1.479, 21.483], [-0.909, 4.385, 21.485], [-8.931, 0.088, 22.557], [-2.856, 2.993, 22.519], [-8.923, 2.881, 22.57], [-2.848, 5.784, 22.537]]}, "structure_relaxed_in_r2scan": {"lattice_angstrom": [[0.0, 5.808, 0.0], [-12.153, 0.0, 0.0], [1.835, -1.458, 39.079]], "species": ["Rh", "Rh", "Rh", "Rh", "Rh", "Rh", "W", "W", "Rh", "Rh", "W", "W", "Rh", "Rh", "Rh", "Rh", "Rh", "Rh", "Rh", "Rh", "O", "O", "O", "Ga", "O", "O", "O", "O", "O", "Ga", "Ga", "Ga", "Ga", "Ga", "Ga", "Ga", "O", "O", "O", "O", "O", "O", "O", "O", "Ga", "Ga", "Ga", "Ga", "Ga", "Ga", "Ga", "Ga", "O", "O", "O", "O", "O", "O", "O", "O", "O", "O", "O", "O", "O", "O", "O", "O", "Ga", "Ga", "Ga", "Ga", "Ga", "Ga", "Ga", "Ga", "O", "O", "O", "O", "O", "O", "O", "O", "Ga", "Ga", "Ga", "Ga", "Ga", "Ga", "Ga", "Ga", "O", "O", "O", "O", "O", "O", "O", "O", "O", "O", "O", "O", "O", "O", "O", "O", "Ga", "Ga", "Ga", "Ga", "Ga", "Ga", "Ga", "Ga", "O", "O", "O", "O", "O", "O", "O", "O", "Ga", "Ga", "Ga", "Ga", "Ga", "Ga", "Ga", "Ga", "O", "O", "O", "O", "O", "O", "O", "O", "O", "O", "O", "O", "O", "O", "O", "O", "Ga", "Ga", "Ga", "Ga", "Ga", "Ga", "Ga", "Ga", "O", "O", "O", "O", "O", "O", "O", "O", "Ga", "Ga", "Ga", "Ga", "Ga", "Ga", "Ga", "O", "O", "O", "O", "O", "Ga", "O", "O", "O", "Rh", "Rh", "Rh", "Rh", "Rh", "Rh", "Rh", "Rh", "W", "W", "Rh", "Rh", "W", "W", "Rh", "Rh", "Rh", "Rh", "Rh", "Rh", "Rh", "Rh", "Rh", "Rh", "W", "W", "Rh", "Rh", "Rh", "Rh", "W", "W", "Rh", "Rh", "Rh", "Rh", "Rh", "Rh", "Rh", "Rh", "W", "W", "Rh", "Rh", "Rh", "Rh", "W", "W", "Rh", "Rh", "Rh", "Rh"], "cartesian_positions_angstrom": [[-7.297, 4.366, -16.084], [-1.233, 1.471, -16.067], [-7.286, 1.506, -16.078], [-1.222, 4.397, -16.065], [-9.175, 2.93, -14.968], [-3.124, 0.021, -14.96], [-3.08, 2.943, -14.86], [-9.166, 0.037, -14.846], [-5.625, 2.957, -14.602], [-11.707, 0.051, -14.566], [-5.661, 0.008, -14.509], [-11.704, 2.911, -14.45], [-7.415, 1.437, -13.397], [-7.452, 4.424, -13.397], [-1.377, 4.345, -13.396], [-1.417, 1.514, -13.398], [-4.164, 1.434, -13.031], [-4.133, 4.434, -13.012], [-10.175, 4.329, -13.009], [-10.147, 1.543, -12.994], [-7.477, 1.624, -11.053], [-7.487, 4.242, -11.033], [-1.553, 1.633, -11.01], [-9.085, 2.937, -11.072], [-1.548, 4.234, -10.99], [-4.573, 1.656, -10.862], [-10.818, 1.588, -10.888], [-10.798, 4.255, -10.86], [-4.578, 4.215, -10.844], [-3.029, 2.933, -10.818], [-0.049, 2.928, -10.805], [-6.07, 2.933, -10.758], [-7.59, 0.036, -10.088], [-1.535, 0.036, -10.044], [-4.576, 0.035, -9.948], [-10.697, 0.026, -9.941], [-9.1, 0.053, -9.034], [-9.104, 2.904, -9.023], [-3.032, 0.051, -8.973], [-6.116, 0.056, -8.971], [-0.078, 0.056, -8.934], [-3.033, 2.912, -8.873], [-0.049, 2.907, -8.871], [-6.087, 2.909, -8.852], [-10.615, 2.924, -7.947], [-7.647, 2.93, -7.886], [-4.559, 2.934, -7.834], [-1.532, 2.934, -7.804], [-9.122, 5.757, -7.064], [-6.105, 5.741, -7.038], [-3.043, 5.75, -7.024], [-0.011, 5.732, -7.026], [-10.628, 4.533, -7.037], [-4.569, 4.551, -6.971], [-7.625, 4.531, -6.98], [-1.539, 4.533, -6.912], [-10.624, 1.352, -6.907], [-4.563, 1.34, -6.87], [-7.619, 1.349, -6.882], [-1.537, 1.338, -6.846], [-3.05, 0.163, -5.026], [0.015, 0.158, -5.044], [-9.126, 0.158, -5.046], [-6.089, 0.158, -5.045], [-3.038, 2.77, -4.931], [0.0, 2.77, -4.931], [-9.115, 2.77, -4.931], [-6.076, 2.77, -4.931], [-1.519, 1.561, -4.864], [-10.634, 1.561, -4.864], [-7.596, 1.561, -4.864], [-4.557, 1.561, -4.864], [-3.038, 4.38, -4.054], [0.0, 4.38, -4.054], [-9.115, 4.38, -4.054], [-6.076, 4.38, -4.054], [-1.519, 4.423, -3.02], [-10.634, 4.423, -3.02], [-7.596, 4.423, -3.02], [-4.557, 4.423, -3.02], [-1.519, 1.426, -2.931], [-10.634, 1.426, -2.931], [-7.596, 1.426, -2.931], [-4.557, 1.426, -2.931], [0.0, 1.469, -1.897], [-9.115, 1.469, -1.897], [-6.076, 1.469, -1.897], [-3.038, 1.469, -1.897], [-1.519, 4.288, -1.087], [-10.634, 4.288, -1.087], [-7.596, 4.288, -1.087], [-4.557, 4.288, -1.087], [0.0, 3.079, -1.02], [-9.115, 3.079, -1.02], [-6.076, 3.079, -1.02], [-3.038, 3.079, -1.02], [0.0, 5.69, -0.913], [-9.115, 5.69, -0.913], [-6.076, 5.69, -0.913], [-3.038, 5.69, -0.913], [-1.519, 4.504, 0.913], [-10.634, 4.504, 0.913], [-7.596, 4.504, 0.913], [-4.557, 4.504, 0.913], [-1.519, 1.308, 1.02], [-10.634, 1.308, 1.02], [-7.596, 1.308, 1.02], [-4.557, 1.308, 1.02], [0.0, 0.099, 1.087], [-9.115, 0.099, 1.087], [-6.076, 0.099, 1.087], [-3.038, 0.099, 1.087], [-1.519, 2.918, 1.897], [-10.634, 2.918, 1.897], [-7.596, 2.918, 1.897], [-4.557, 2.918, 1.897], [0.0, 2.961, 2.931], [-9.115, 2.961, 2.931], [-6.076, 2.961, 2.931], [-3.038, 2.961, 2.931], [0.0, 5.772, 3.02], [-9.115, 5.772, 3.02], [-6.076, 5.772, 3.02], [-3.038, 5.772, 3.02], [-10.634, 0.006, 4.054], [-7.596, 0.006, 4.054], [-4.557, 0.006, 4.054], [-1.519, 0.006, 4.054], [0.0, 2.826, 4.864], [-9.115, 2.826, 4.864], [-6.076, 2.826, 4.864], [-3.038, 2.826, 4.864], [-10.634, 1.616, 4.931], [-7.596, 1.616, 4.931], [-4.557, 1.616, 4.931], [-1.519, 1.616, 4.931], [-10.62, 4.229, 5.047], [-7.584, 4.23, 5.048], [-4.571, 4.229, 5.046], [-1.506, 4.225, 5.028], [-3.019, 3.05, 6.849], [-9.09, 3.039, 6.886], [0.008, 3.048, 6.874], [-6.084, 3.036, 6.911], [-3.016, 5.661, 6.918], [-9.084, 5.665, 6.986], [0.014, 5.644, 6.978], [-6.079, 5.661, 7.041], [-4.544, 4.462, 7.031], [-1.512, 4.445, 7.029], [-10.602, 4.453, 7.043], [-7.586, 4.439, 7.068], [-3.022, 1.454, 7.809], [0.006, 1.454, 7.839], [-9.06, 1.457, 7.894], [-6.094, 1.463, 7.951], [-10.62, 1.484, 8.86], [-4.505, 1.48, 8.875], [-1.521, 1.48, 8.879], [-4.473, 4.33, 8.942], [-10.59, 4.335, 8.979], [-1.521, 4.339, 8.981], [-7.602, 1.484, 9.03], [-7.607, 4.337, 9.041], [-6.01, 4.362, 9.948], [-12.131, 4.36, 9.957], [-3.016, 4.358, 10.056], [-9.115, 4.361, 10.098], [-10.633, 1.462, 10.768], [-4.503, 1.461, 10.808], [-1.524, 1.459, 10.824], [-5.896, 0.126, 10.878], [-12.134, 0.181, 10.857], [-5.902, 2.793, 10.891], [-12.131, 2.74, 10.875], [-3.002, 0.16, 11.0], [-7.617, 1.47, 11.089], [-3.002, 2.759, 11.022], [-9.221, 0.153, 11.044], [-9.219, 2.77, 11.066], [-6.537, 0.082, 13.012], [-6.513, 2.868, 13.029], [-0.393, 2.975, 13.039], [-0.371, 5.785, 13.045], [-3.118, 0.053, 13.418], [-3.15, 2.885, 13.421], [-9.268, 5.785, 13.417], [-9.237, 2.964, 13.42], [-4.98, 1.454, 14.471], [-11.023, 4.361, 14.53], [-4.978, 4.396, 14.589], [-11.06, 1.491, 14.627], [-7.517, 4.385, 14.866], [-1.45, 1.481, 14.88], [-1.405, 4.374, 14.982], [-7.507, 1.47, 14.99], [-3.304, 2.938, 16.09], [-3.297, 0.013, 16.089], [-9.393, 5.853, 16.102], [-9.384, 2.907, 16.106], [-11.961, 2.933, 16.651], [-5.885, 0.035, 16.62], [-11.966, 5.826, 16.645], [-5.89, 2.915, 16.614], [-1.722, 4.379, 17.685], [-7.789, 1.473, 17.69], [-1.717, 1.478, 17.724], [-7.788, 4.383, 17.714], [-4.259, 4.379, 18.183], [-10.334, 1.474, 18.206], [-4.235, 1.478, 18.18], [-10.308, 4.383, 18.191], [-6.144, 0.039, 19.302], [-0.068, 2.952, 19.31], [-6.144, 2.917, 19.306], [-0.068, 5.811, 19.313], [-2.621, 2.952, 19.794], [-8.698, 0.039, 19.802], [-2.62, 5.811, 19.793], [-8.697, 2.917, 19.799], [-4.534, 4.385, 20.913], [-10.607, 1.48, 20.924], [-4.508, 1.474, 20.898], [-10.583, 4.378, 20.922], [-7.055, 4.385, 21.391], [-0.973, 1.48, 21.381], [-7.054, 1.473, 21.414], [-0.969, 4.378, 21.419], [-8.96, 0.036, 22.483], [-2.884, 2.934, 22.452], [-8.954, 2.917, 22.49], [-2.878, 5.828, 22.461]]}}, {"contact_face": "(0001)", "contact_strains_percent": [6.2, -3.7], "area_angstrom2": 52.9, "formula": "Ga48O72Rh49W15", "electron_barrier_eV": 0.32, "hole_barrier_eV": 3.87, "interface_energy_J_per_m2": 2.48, "rough_electron_barriers_at_the_semiconductors_upper_and_lower_faces_from_the_field_in_its_middle_eV": [0.38, 0.25], "k_mesh": [6, 4, 1], "largest_force_eV_per_angstrom": 0.109, "relaxation_settled": true, "thickest_mixed_layer_angstrom": 0.0, "contact_atoms": 64, "contact_atoms_over_3.6_angstrom_from_the_semiconductors": 48, "structure_from_the_learned_potential": {"lattice_angstrom": [[0.0, 5.808, 0.0], [-9.115, 0.0, 0.0], [4.168, 2.257, 41.597]], "species": ["W", "Rh", "Rh", "Rh", "W", "Rh", "Rh", "Rh", "Rh", "Rh", "W", "W", "Rh", "Rh", "Rh", "Rh", "O", "O", "Ga", "O", "O", "Ga", "O", "O", "Ga", "Ga", "Ga", "Ga", "O", "O", "O", "O", "O", "O", "Ga", "Ga", "Ga", "Ga", "Ga", "Ga", "O", "O", "O", "O", "O", "O", "O", "O", "O", "O", "O", "O", "Ga", "Ga", "Ga", "Ga", "Ga", "Ga", "O", "O", "O", "O", "O", "O", "Ga", "Ga", "Ga", "Ga", "Ga", "Ga", "O", "O", "O", "O", "O", "O", "O", "O", "O", "O", "O", "O", "Ga", "Ga", "Ga", "Ga", "Ga", "Ga", "O", "O", "O", "O", "O", "O", "Ga", "Ga", "Ga", "Ga", "Ga", "Ga", "O", "O", "O", "O", "O", "O", "O", "O", "O", "O", "O", "O", "Ga", "Ga", "Ga", "Ga", "Ga", "Ga", "O", "O", "O", "O", "O", "O", "Ga", "Ga", "Ga", "Ga", "Ga", "O", "O", "O", "O", "O", "Ga", "O", "Rh", "Rh", "Rh", "W", "Rh", "Rh", "Rh", "Rh", "Rh", "Rh", "Rh", "W", "Rh", "Rh", "W", "Rh", "Rh", "Rh", "Rh", "Rh", "W", "W", "Rh", "Rh", "Rh", "Rh", "W", "W", "Rh", "Rh", "Rh", "Rh", "Rh", "Rh", "Rh", "Rh", "W", "W", "Rh", "Rh", "Rh", "Rh", "W", "W", "Rh", "Rh", "Rh", "Rh"], "cartesian_positions_angstrom": [[-6.66, 1.07, -15.41], [-6.588, 4.141, -15.465], [-4.338, 2.561, -15.45], [-4.292, 5.566, -15.425], [-2.084, 3.989, -15.294], [-2.018, 1.147, -15.352], [-8.853, 2.661, -15.358], [-8.93, 5.506, -15.347], [-6.0, 2.615, -13.44], [-5.87, 5.591, -13.336], [-8.104, 4.209, -13.306], [-3.682, 1.239, -13.291], [-3.687, 3.944, -13.269], [-1.329, 2.592, -13.224], [-1.416, 5.365, -13.203], [-8.167, 1.077, -13.206], [-4.03, 1.256, -11.29], [-7.764, 4.29, -11.111], [-6.206, 2.96, -11.008], [-7.745, 1.619, -11.001], [-4.543, 4.073, -10.926], [-2.951, 2.954, -10.855], [-1.524, 4.368, -10.898], [-1.46, 1.707, -10.832], [-0.075, 2.975, -10.75], [-4.491, 5.714, -10.077], [-7.617, 0.052, -10.043], [-1.515, 0.114, -9.91], [-6.046, 0.046, -9.12], [-6.112, 2.864, -9.056], [-3.06, 0.054, -8.946], [-9.078, 0.061, -8.948], [-3.039, 2.889, -8.924], [-9.117, 2.961, -8.854], [-4.596, 2.911, -7.938], [-7.566, 2.922, -7.866], [-1.542, 2.929, -7.819], [-6.064, 5.76, -7.057], [-3.058, 5.732, -7.02], [-9.102, 5.731, -7.016], [-4.587, 4.517, -7.055], [-7.555, 4.54, -7.023], [-1.526, 4.542, -6.97], [-4.588, 1.348, -6.924], [-7.566, 1.339, -6.909], [-1.52, 1.334, -6.886], [-3.057, 0.151, -5.071], [0.012, 0.152, -5.068], [-6.069, 0.151, -5.072], [-3.038, 2.77, -4.931], [0.0, 2.77, -4.931], [-6.076, 2.77, -4.931], [-1.519, 1.561, -4.864], [-7.596, 1.561, -4.864], [-4.557, 1.561, -4.864], [-3.038, 4.38, -4.054], [0.0, 4.38, -4.054], [-6.076, 4.38, -4.054], [-1.519, 4.423, -3.02], [-7.596, 4.423, -3.02], [-4.557, 4.423, -3.02], [-1.519, 1.426, -2.931], [-7.596, 1.426, -2.931], [-4.557, 1.426, -2.931], [0.0, 1.469, -1.897], [-6.076, 1.469, -1.897], [-3.038, 1.469, -1.897], [-1.519, 4.288, -1.087], [-7.596, 4.288, -1.087], [-4.557, 4.288, -1.087], [0.0, 3.079, -1.02], [-6.076, 3.079, -1.02], [-3.038, 3.079, -1.02], [0.0, 5.69, -0.913], [-6.076, 5.69, -0.913], [-3.038, 5.69, -0.913], [-1.519, 4.504, 0.913], [-7.596, 4.504, 0.913], [-4.557, 4.504, 0.913], [-1.519, 1.308, 1.02], [-7.596, 1.308, 1.02], [-4.557, 1.308, 1.02], [0.0, 0.099, 1.087], [-6.076, 0.099, 1.087], [-3.038, 0.099, 1.087], [-1.519, 2.918, 1.897], [-7.596, 2.918, 1.897], [-4.557, 2.918, 1.897], [0.0, 2.961, 2.931], [-6.076, 2.961, 2.931], [-3.038, 2.961, 2.931], [0.0, 5.772, 3.02], [-6.076, 5.772, 3.02], [-3.038, 5.772, 3.02], [-7.596, 0.006, 4.054], [-4.557, 0.006, 4.054], [-1.519, 0.006, 4.054], [0.0, 2.826, 4.864], [-6.076, 2.826, 4.864], [-3.038, 2.826, 4.864], [-7.596, 1.616, 4.931], [-4.557, 1.616, 4.931], [-1.519, 1.616, 4.931], [-7.582, 4.236, 5.072], [-4.559, 4.238, 5.074], [-1.532, 4.237, 5.068], [-0.002, 3.048, 6.88], [-3.055, 3.048, 6.904], [-6.058, 3.036, 6.919], [-0.003, 5.654, 6.976], [-3.055, 5.668, 7.047], [-6.055, 5.652, 7.052], [-1.527, 4.46, 7.024], [-7.59, 4.452, 7.029], [-4.552, 4.44, 7.048], [-0.003, 1.458, 7.823], [-3.075, 1.482, 7.892], [-6.064, 1.461, 7.906], [-7.618, 1.446, 8.906], [-1.523, 1.519, 8.897], [-7.601, 4.282, 8.968], [-1.516, 4.329, 8.969], [-4.559, 1.524, 9.028], [-4.52, 4.325, 9.058], [-9.112, 4.281, 9.988], [-6.09, 4.287, 10.001], [-2.991, 4.487, 10.03], [-1.467, 1.466, 10.796], [-7.637, 1.375, 10.829], [-6.147, 0.081, 10.933], [-0.052, 0.053, 10.937], [-2.997, 0.309, 10.945], [-9.084, 2.67, 10.951], [-6.185, 2.752, 11.006], [-4.696, 1.371, 10.977], [-2.672, 3.111, 11.246], [-7.026, 0.47, 13.21], [-2.47, 0.469, 13.213], [-0.174, 2.132, 13.227], [-2.562, 3.321, 13.255], [-0.183, 4.862, 13.221], [-6.964, 3.43, 13.304], [-4.693, 4.893, 13.367], [-4.728, 1.884, 13.396], [-1.731, 1.96, 15.342], [-1.734, 4.813, 15.344], [-8.578, 0.522, 15.347], [-8.545, 3.464, 15.317], [-4.044, 3.405, 15.446], [-6.334, 1.904, 15.466], [-3.982, 0.496, 15.403], [-6.302, 4.859, 15.466], [-6.975, 3.409, 17.574], [-2.415, 0.501, 17.547], [-0.166, 1.997, 17.529], [-4.72, 4.898, 17.582], [-2.463, 3.395, 17.553], [-7.044, 0.486, 17.555], [-0.173, 4.828, 17.531], [-4.727, 1.918, 17.57], [-1.732, 4.812, 19.705], [-6.294, 1.906, 19.723], [-8.535, 3.418, 19.697], [-3.975, 0.513, 19.72], [-1.721, 1.994, 19.704], [-6.284, 4.898, 19.729], [-4.034, 3.398, 19.721], [-8.598, 0.495, 19.71], [-6.97, 3.412, 21.879], [-2.419, 0.504, 21.869], [-0.156, 1.996, 21.86], [-4.721, 4.899, 21.885], [-2.481, 3.4, 21.867], [-7.036, 0.488, 21.89], [-0.175, 4.817, 21.869], [-4.736, 1.914, 21.882], [-1.746, 4.813, 24.028], [-6.296, 1.9, 24.056], [-8.522, 3.416, 24.013], [-3.992, 0.52, 24.024], [-1.712, 2.005, 23.998], [-6.28, 4.891, 24.062], [-4.044, 3.393, 24.041], [-8.588, 0.498, 24.021]]}, "structure_relaxed_in_r2scan": {"lattice_angstrom": [[0.0, 5.808, 0.0], [-9.115, 0.0, 0.0], [4.139, 2.285, 41.522]], "species": ["W", "Rh", "Rh", "Rh", "W", "Rh", "Rh", "Rh", "Rh", "Rh", "W", "W", "Rh", "Rh", "Rh", "Rh", "O", "O", "Ga", "O", "O", "Ga", "O", "O", "Ga", "Ga", "Ga", "Ga", "O", "O", "O", "O", "O", "O", "Ga", "Ga", "Ga", "Ga", "Ga", "Ga", "O", "O", "O", "O", "O", "O", "O", "O", "O", "O", "O", "O", "Ga", "Ga", "Ga", "Ga", "Ga", "Ga", "O", "O", "O", "O", "O", "O", "Ga", "Ga", "Ga", "Ga", "Ga", "Ga", "O", "O", "O", "O", "O", "O", "O", "O", "O", "O", "O", "O", "Ga", "Ga", "Ga", "Ga", "Ga", "Ga", "O", "O", "O", "O", "O", "O", "Ga", "Ga", "Ga", "Ga", "Ga", "Ga", "O", "O", "O", "O", "O", "O", "O", "O", "O", "O", "O", "O", "Ga", "Ga", "Ga", "Ga", "Ga", "Ga", "O", "O", "O", "O", "O", "O", "Ga", "Ga", "Ga", "Ga", "Ga", "O", "O", "O", "O", "O", "Ga", "O", "Rh", "Rh", "Rh", "W", "Rh", "Rh", "Rh", "Rh", "Rh", "Rh", "Rh", "W", "Rh", "Rh", "W", "Rh", "Rh", "Rh", "Rh", "Rh", "W", "W", "Rh", "Rh", "Rh", "Rh", "W", "W", "Rh", "Rh", "Rh", "Rh", "Rh", "Rh", "Rh", "Rh", "W", "W", "Rh", "Rh", "Rh", "Rh", "W", "W", "Rh", "Rh", "Rh", "Rh"], "cartesian_positions_angstrom": [[-6.621, 1.065, -15.372], [-6.549, 4.087, -15.434], [-4.277, 2.533, -15.436], [-4.248, 5.547, -15.408], [-2.052, 3.986, -15.294], [-1.976, 1.108, -15.304], [-8.821, 2.628, -15.326], [-8.866, 5.479, -15.31], [-5.917, 2.567, -13.405], [-5.846, 5.534, -13.336], [-8.041, 4.176, -13.307], [-3.62, 1.198, -13.258], [-3.628, 3.889, -13.269], [-1.284, 2.565, -13.222], [-1.361, 5.331, -13.206], [-8.133, 1.084, -13.198], [-3.938, 1.155, -11.28], [-7.748, 4.29, -11.052], [-6.205, 2.946, -11.025], [-7.792, 1.619, -10.974], [-4.557, 4.067, -10.835], [-2.964, 2.984, -10.881], [-1.509, 4.403, -10.912], [-1.461, 1.76, -10.814], [-0.065, 3.002, -10.722], [-4.494, 5.709, -10.023], [-7.633, 0.064, -10.021], [-1.528, 0.15, -9.928], [-6.061, 0.06, -9.073], [-6.12, 2.86, -9.015], [-3.044, 0.056, -8.908], [-9.104, 0.074, -8.923], [-3.038, 2.893, -8.907], [-9.124, 2.98, -8.817], [-4.597, 2.918, -7.941], [-7.571, 2.928, -7.854], [-1.553, 2.936, -7.812], [-6.069, 5.764, -7.06], [-3.056, 5.73, -7.01], [-9.112, 5.728, -7.015], [-4.59, 4.52, -7.024], [-7.563, 4.544, -6.986], [-1.531, 4.534, -6.917], [-4.587, 1.353, -6.896], [-7.576, 1.343, -6.877], [-1.524, 1.339, -6.854], [-3.06, 0.159, -5.04], [0.009, 0.159, -5.039], [-6.07, 0.158, -5.043], [-3.038, 2.77, -4.931], [0.0, 2.77, -4.931], [-6.076, 2.77, -4.931], [-1.519, 1.561, -4.864], [-7.596, 1.561, -4.864], [-4.557, 1.561, -4.864], [-3.038, 4.38, -4.054], [0.0, 4.38, -4.054], [-6.076, 4.38, -4.054], [-1.519, 4.423, -3.02], [-7.596, 4.423, -3.02], [-4.557, 4.423, -3.02], [-1.519, 1.426, -2.931], [-7.596, 1.426, -2.931], [-4.557, 1.426, -2.931], [0.0, 1.469, -1.897], [-6.076, 1.469, -1.897], [-3.038, 1.469, -1.897], [-1.519, 4.288, -1.087], [-7.596, 4.288, -1.087], [-4.557, 4.288, -1.087], [0.0, 3.079, -1.02], [-6.076, 3.079, -1.02], [-3.038, 3.079, -1.02], [0.0, 5.69, -0.913], [-6.076, 5.69, -0.913], [-3.038, 5.69, -0.913], [-1.519, 4.504, 0.913], [-7.596, 4.504, 0.913], [-4.557, 4.504, 0.913], [-1.519, 1.308, 1.02], [-7.596, 1.308, 1.02], [-4.557, 1.308, 1.02], [0.0, 0.099, 1.087], [-6.076, 0.099, 1.087], [-3.038, 0.099, 1.087], [-1.519, 2.918, 1.897], [-7.596, 2.918, 1.897], [-4.557, 2.918, 1.897], [0.0, 2.961, 2.931], [-6.076, 2.961, 2.931], [-3.038, 2.961, 2.931], [0.0, 5.772, 3.02], [-6.076, 5.772, 3.02], [-3.038, 5.772, 3.02], [-7.596, 0.006, 4.054], [-4.557, 0.006, 4.054], [-1.519, 0.006, 4.054], [0.0, 2.826, 4.864], [-6.076, 2.826, 4.864], [-3.038, 2.826, 4.864], [-7.596, 1.616, 4.931], [-4.557, 1.616, 4.931], [-1.519, 1.616, 4.931], [-7.582, 4.228, 5.041], [-4.561, 4.23, 5.042], [-1.532, 4.228, 5.034], [-0.007, 3.045, 6.85], [-3.054, 3.044, 6.873], [-6.06, 3.03, 6.894], [-0.008, 5.66, 6.928], [-3.052, 5.672, 6.997], [-6.057, 5.651, 7.014], [-1.526, 4.459, 7.016], [-7.595, 4.455, 7.023], [-4.55, 4.439, 7.048], [-0.012, 1.452, 7.82], [-3.077, 1.475, 7.89], [-6.067, 1.452, 7.914], [-7.629, 1.427, 8.877], [-1.527, 1.52, 8.881], [-7.614, 4.272, 8.928], [-1.512, 4.333, 8.933], [-4.557, 1.504, 8.999], [-4.506, 4.315, 9.02], [-9.114, 4.274, 9.976], [-6.091, 4.258, 9.956], [-2.981, 4.498, 10.008], [-1.462, 1.467, 10.802], [-7.631, 1.36, 10.832], [-6.154, 0.048, 10.867], [-0.062, 0.052, 10.904], [-2.993, 0.312, 10.924], [-9.078, 2.672, 10.938], [-6.188, 2.717, 10.926], [-4.72, 1.334, 11.007], [-2.63, 3.152, 11.241], [-7.058, 0.453, 13.208], [-2.47, 0.563, 13.214], [-0.125, 2.132, 13.269], [-2.588, 3.311, 13.252], [-0.208, 4.89, 13.254], [-6.966, 3.551, 13.308], [-4.681, 4.968, 13.41], [-4.778, 1.899, 13.4], [-1.734, 1.971, 15.331], [-1.778, 4.839, 15.332], [-8.588, 0.522, 15.306], [-8.532, 3.508, 15.335], [-4.029, 3.402, 15.447], [-6.364, 1.947, 15.503], [-4.002, 0.559, 15.425], [-6.282, 4.818, 15.502], [-6.966, 3.427, 17.602], [-2.406, 0.515, 17.528], [-0.146, 1.996, 17.52], [-4.694, 4.89, 17.584], [-2.445, 3.407, 17.549], [-7.026, 0.479, 17.545], [-0.157, 4.871, 17.529], [-4.707, 1.955, 17.582], [-1.731, 4.851, 19.682], [-6.287, 1.936, 19.716], [-8.537, 3.423, 19.681], [-3.972, 0.516, 19.711], [-1.726, 1.985, 19.68], [-6.281, 4.892, 19.726], [-4.024, 3.418, 19.713], [-8.587, 0.517, 19.695], [-6.963, 3.412, 21.85], [-2.409, 0.509, 21.84], [-0.152, 1.982, 21.826], [-4.712, 4.888, 21.864], [-2.469, 3.422, 21.838], [-7.025, 0.508, 21.864], [-0.155, 4.844, 21.832], [-4.711, 1.944, 21.858], [-1.739, 4.834, 23.991], [-6.296, 1.919, 24.009], [-8.517, 3.409, 23.971], [-3.986, 0.519, 23.988], [-1.726, 2.005, 23.955], [-6.294, 4.88, 24.024], [-4.038, 3.411, 24.003], [-8.594, 0.516, 23.973]]}}], "notes_on_the_results": {"notes": ["at electron barriers under 0.31 eV the Fermi level is inside r²SCAN's own conduction band, whose electrons may hold the barrier up", "the search could add or remove atoms at the chemical potentials given, as if from a reservoir, and the interface energy includes what that gained; had the two crystals been their only source, with pure elements left over, the same cells would give 2.46 J/m², or less if those elements reacted in turn", "the valence edge is the highest level on the k-mesh, without spin–orbit coupling, so the gap and the hole barrier may be a little over this method's converged values"]}, "run_times": ["structure search with the learned potential PET-MAD, 5 runs (168 to 232 atoms): 789 to 1,663 s each on 16 vCPUs (AMD EPYC).", "r²SCAN relaxation, 2 runs (184 to 232 atoms): 299 to 313 s each on 16 vCPUs (Intel Xeon).", "r²SCAN single point (232 atoms): 825 s on 60 vCPUs (Intel Xeon).", "r²SCAN single point (184 atoms): 324 s on 60 vCPUs (Intel Xeon)."]}